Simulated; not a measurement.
{"formula": "Na7Fe3O8", "space_group": "P-1", "property": "band gap and magnetic moments under pressure", "method": {"name": "r²SCAN+U (U = 2.5 eV on Fe), from cells of slightly less and more volume with the shape and atoms relaxed, at 0 K", "program": "dft", "known_error": "In our tests of r²SCAN on nine mostly stiff crystals without moments, the gap's dE/d ln V was on average 1.0 eV from the measured one and its dE/dP 7 meV per GPa, though a soft crystal's error per GPa can be many times that, and those tests say nothing of a magnet's slopes."}, "notes": ["The remaining notes are on the crystal's structure and ground state.", "In our tests on oxides, the gap in r²SCAN with a U missed measured ones by 0.5 eV on average, and was about as often too wide as too narrow.", "r²SCAN+U can choose the wrong magnetic order, or give one to a crystal that really has none."], "structure": {"cell": {"a": 5.92, "b": 8.257, "c": 11.312, "alpha": 68.72, "beta": 78.6, "gamma": 70.65}, "sites": [["Na", "2i", 0.0037, 0.4377, 0.2811], ["Na", "2i", 0.0431, 0.9361, 0.7776], ["Na", "2i", 0.122, 0.6414, 0.4343], ["Na", "2i", 0.1923, 0.1367, 0.9541], ["Na", "2i", 0.2226, 0.0681, 0.4719], ["Na", "2i", 0.2304, 0.5458, 0.9508], ["Na", "2i", 0.3724, 0.2208, 0.6652], ["Fe", "2i", 0.3148, 0.7393, 0.1481], ["Fe", "2i", 0.4416, 0.154, 0.153], ["Fe", "2i", 0.4553, 0.6887, 0.6384], ["O", "2i", 0.009, 0.7517, 0.2279], ["O", "2i", 0.1427, 0.3105, 0.1153], ["O", "2i", 0.1745, 0.782, 0.5592], ["O", "2i", 0.2614, 0.3442, 0.4645], ["O", "2i", 0.2974, 0.7952, 0.9702], ["O", "2i", 0.4049, 0.9333, 0.1572], ["O", "2i", 0.4424, 0.4699, 0.7759], ["O", "2i", 0.4513, 0.8917, 0.6892]], "relaxed_in": "r²SCAN+U (U = 2.5 eV on Fe)", "starting_structure": "a measured one from the Crystallography Open Database"}, "values": {"gap_slope_with_pressure_meV_per_GPa": 32.6, "gap_slope_with_log_volume_eV": -1.9, "least_direct_gap_slope_with_log_volume_eV": -1.9, "log_moment_slope_with_log_volume": 0.03, "hydrostatic_bulk_modulus_GPa": 58.0}, "ground_state": {"method": "r²SCAN+U", "program": "dft", "energy_above_hull_meV_per_atom": 1, "band_gap_eV": 2.72, "magnetic_order": "antiferromagnetic"}, "notes_on_the_results": {"notes": ["With 2% less and more volume (steps of 0.02 in ln V), and the shape and atoms relaxed, in the same magnetic order, the pressure changes by +1.22 and −1.10 GPa, which is a bulk modulus of 58.0 GPa. Each 1% of volume changes a by 0.34%, b by 0.28% and c by 0.42%, and the angles too.", "The r²SCAN+U gap changes by +37 meV when squeezed and by −39 meV when stretched, so dE/d ln V is −1.90 eV and dE/dP is 32.6 meV per GPa.", "The least direct gap changes by +37 meV when squeezed and by −39 meV when stretched, so its dE/d ln V is −1.90 eV and its dE/dP is 32.7 meV per GPa.", "The integral of the spin density's size, which is 0.77 μB per atom, changes by −0.07% when squeezed and by +0.06% when stretched, so d ln m/d ln V is 0.03."]}, "run_times": {"this_property": ["r²SCAN+U relaxation in a fixed cell, 11 runs (72 atoms, 48 k-points, spin-polarised): from 2.3 min (2 steps) to 5.8 min (4 steps) on 16 vCPUs, summing to 36 min.", "r²SCAN+U single point with band energies, 3 runs (72 atoms, 48 k-points, bands at 29 k-points, spin-polarised): 75 s to 2.4 min each on 16 vCPUs (AMD EPYC), summing to 5.5 min.", "Together these used 11 vCPU-hours."]}}